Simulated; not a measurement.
{"formula": "Sc2Rh12Si7", "space_group": "P-3", "property": "orbital make-up of the electronic states", "method": {"name": "r²SCAN, with Löwdin's projections of the states", "program": "our DFT code", "known_error": "In our tests on 61 crystals, our DFT code and VASP agreed within 0.05 eV on a centre and 1 point on a share nine times in ten, but another choice of orbitals often changes a share by 10 to 60% of itself, and typically moves a centre by 0.1 eV, or by 0.3 for an early metal's d and 0.7 for a metal's p."}, "notes": ["Our DFT code projects the states on free atoms' orbitals, made orthogonal by Löwdin's method, and our own script averages over energy, so counts and shares are approximate.", "A shell's centre is the mean energy of the middle 80% of its filled states, over all its element's atoms, and its marks are the means around their 10% and 90% points. Its count includes its share of the bonds, so a formally empty shell has one too.", "Energies are from the Fermi level, and states are counted down to −12 eV, or −17 for Sc 3d and Si 3p. A shell may have gaps between its marks, so its centre is a mean and needn't be a level. Weight in a distant band can pull a mark far out, and the centre too.", "Densities of states are of both spins, and are converged to about 5%, except beside narrow peaks and in dips. Those at the Fermi level are averaged over about 0.1 eV, so beside a steep edge they take in its tail.", "The rest of the states lies in shells that aren't named, such as most elements' outer s, or in no orbital, as between the atoms. Most metals' empty p shells aren't projected on, so their neighbours' counts and shares take in part of that weight.", "The d shell of Sc is wide enough to take in part of the neighbours' states, so its weight in the filled states and at the Fermi level can be too high."], "structure": {"cell": {"a": 9.608, "c": 3.776}, "sites": [["Sc", "2d", "1/3", "2/3", 0.2495], ["Rh", "6g", 0.0655, 0.4455, 0.7485], ["Rh", "6g", 0.1193, 0.2635, 0.2446], ["Si", "1a", 0, 0, 0], ["Si", "6g", 0.1137, 0.7092, 0.7488]], "relaxed_in": "r²SCAN", "starting_structure": "a calculated one from the Alexandria database"}, "values": {"filled_shells": {"Sc 3d": {"electrons_per_atom": 1.7, "centre_eV": -2.29, "lower_mark_eV": -6.1, "upper_mark_eV": -0.4}, "Rh 4d": {"electrons_per_atom": 8.4, "centre_eV": -2.99, "lower_mark_eV": -5.5, "upper_mark_eV": -1.1}, "Si 3p": {"electrons_per_atom": 2.7, "centre_eV": -4.23, "lower_mark_eV": -6.1, "upper_mark_eV": -1.2}}, "states_at_the_fermi_level_per_eV_per_atom": 0.29, "mean_states_per_eV_per_atom_in_ranges_from_the_fermi_level": {"−1.5 to 0 eV": 0.8, "−0.3 to 0 eV": 0.34, "0 to 0.3 eV": 0.27, "0 to 1.5 eV": 0.44}, "shares_at_the_fermi_level_percent": {"Rh 4d": 57, "Si 3p": 21, "Sc 3d": 11, "the rest": 12}, "states_at_the_fermi_level_per_eV_per_atom_of_its_element": {"Sc 3d": 0.34, "Rh 4d": 0.29, "Si 3p": 0.18}}, "ground_state": {"method": "r²SCAN", "program": "our DFT code", "energy_above_hull_meV_per_atom": 10, "magnetic_order": "none"}, "notes_on_the_results": {"notes": ["Within 1.5 eV of the Fermi level the density of states, per eV and atom and averaged over about 0.1 eV, is highest (1.49) at −1.45 eV. Within 1.5 eV of the Fermi level it is lowest (0.19) at +0.40 eV."]}, "run_times": {"this_property": ["Our DFT code, r²SCAN single point with density of states (21 atoms, 250 k-points, 1,088-point k-mesh for the density of states): 60 s on 16 vCPUs (Intel Xeon)."]}}